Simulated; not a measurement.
{"formula": "K3NiPd3O8", "space_group": "C2/m", "property": "electric field gradients and quadrupole couplings", "method": {"name": "r²SCAN+U (U = 2.4 eV on Ni)", "program": "our DFT code", "known_error": "In our tests on 74 crystals, none a known magnet or with a U, 83 quadrupole couplings lay typically 10% from the measured ones, but small ones can be far off, and in four salts with nearly degenerate d orbitals Fe's Mössbauer splittings were mostly 1.6 to 3 times too large."}, "notes": ["The gradients are for atoms at rest. Vzz is the tensor's principal value of largest size. A coupling is the size of eQVzz/h, for the isotope's tabulated quadrupole moment Q (Stone, IAEA, INDC(NDS)-0833, 2021). A site's number counts its element's sites in the structure's order.", "The gradient at Ni is less sure than the known error says. In our repeats of gradients over 0.3 × 10²¹ V/m² that passed our other checks, our DFT code's and VASP's sizes differed by over a quarter at 17 of 48 sites of Ni and 12 of 44 of Ir, against 4% of all others.", "The gradients are those of the magnetic state, whose order, uneven filling of the orbitals or slight distortion can give a site a gradient or an asymmetry that the structure's symmetry forbids. Where it makes a site's atoms differ, the largest is given. An NQR line leaves out the hyperfine field of that order, which would split it.", "The remaining notes are on the crystal's structure and ground state.", "r²SCAN+U can choose the wrong magnetic order, or give one to a crystal that really has none."], "caution": "Some of these results are doubtful; see the notes after them.", "values": {"sites": {"K1": {"Vzz_1e21_V_per_m2": -6.05, "asymmetry": 0.56, "Vzz_axis": "at 34° to its shortest bond (to O)", "isotope": "39K", "quadrupole_coupling_size_MHz": 8.82, "highest_NQR_line_MHz": 4.64}, "K2": {"Vzz_1e21_V_per_m2": -4.3, "asymmetry": 0.73, "Vzz_axis": "at 36° to its shortest bond (to O)", "isotope": "39K", "quadrupole_coupling_size_MHz": 6.27, "highest_NQR_line_MHz": 3.4}, "Ni": {"Vzz_1e21_V_per_m2": 3.53, "asymmetry": 0.24, "isotope": "61Ni", "quadrupole_coupling_size_MHz": 13.8, "highest_NQR_line_MHz": 6.97}, "Pd1": {"Vzz_1e21_V_per_m2": null}, "Pd2": {"Vzz_1e21_V_per_m2": null}, "O1": {"Vzz_1e21_V_per_m2": -11.5, "asymmetry": 0.35, "isotope": "17O", "quadrupole_coupling_size_MHz": 7.1, "highest_NQR_line_MHz": 2.08}, "O2": {"Vzz_1e21_V_per_m2": -8.38, "asymmetry": 0.56, "isotope": "17O", "quadrupole_coupling_size_MHz": 5.19, "highest_NQR_line_MHz": 1.48}, "O3": {"Vzz_1e21_V_per_m2": -10.1, "asymmetry": 0.67, "isotope": "17O", "quadrupole_coupling_size_MHz": 6.25, "highest_NQR_line_MHz": 1.75}}}, "structure": {"cell": {"a": 10.965, "b": 6.149, "c": 6.927, "beta": 120.68}, "sites": [["K", "2a", 0, 0, 0], ["K", "4e", 0.25, 0.25, 0], ["Ni", "2c", 0, 0, 0.5], ["Pd", "2d", 0, 0.5, 0.5], ["Pd", "4f", 0.25, 0.25, 0.5], ["O", "4i", 0.2265, 0, 0.6708], ["O", "4i", 0.2584, 0, 0.3181], ["O", "8j", 0.0343, 0.255, 0.3355]], "relaxed_in": "r²SCAN+U (U = 2.4 eV on Ni)", "starting_structure": "a calculated one from the Alexandria database"}, "ground_state": {"method": "r²SCAN+U", "program": "our DFT code", "energy_above_hull_meV_per_atom": 54, "magnetic_order": "antiferromagnetic"}, "notes_on_the_results": {"notes": ["In 10²¹ V/m², Vzz comes out as +1.2 (asymmetry 0.18) at Pd1 and −5.74 (asymmetry 0.69) at Pd2. That isn't given as a value, since it's what is left of large parts that cancel, on which our codes have disagreed.", "The remaining notes are on the crystal's structure and ground state.", "The crystal has moments on Pd, which has no U, and in our tests on such compounds the gap in r²SCAN+U was typically a third of HSE06's."]}, "run_times": {"this_property": ["Our DFT code, r²SCAN+U single point with electric field gradients (30 atoms, 98 k-points, spin-polarised): 1.7 min on 16 vCPUs (Intel Xeon)."]}}